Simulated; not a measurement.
{"formula": "Ce8Sb2S15", "space_group": "I4_1cd", "property": "a calculation that gave no result", "of": "relaxed structure and ground state", "method": {"name": "PBE+D3", "program": "dft", "in_general": "The crystal is relaxed with density functional theory in a plane-wave PAW code, using PBE+D3, with spin. That is PBE, a GGA functional, with the D3(BJ) correction for dispersion forces. DFT starts from a learned potential's guess (PET-MAD or PET-OMat) where that lies near the starting structure, and from the starting structure too where the guess goes far. A few collinear magnetic orders are tried wherever a moment survives, and the relaxation keeps the starting symmetry unless such an order lowers it. All this is at 0 K, for perfectly ordered crystals, without zero-point energy, spin–orbit coupling or a Hubbard U."}, "notes": ["Its times may leave out other runs that it had begun."], "structure": {"relaxed_in": null, "starting_structure": "a measured one from the Crystallography Open Database", "before_relaxation": {"space_group": "I4_1cd", "cell": {"a": 15.787, "c": 19.799}, "sites": [["Ce", "16b", 0.0189, 0.1498, 0], ["Ce", "16b", 0.0196, 0.3455, 0.8804], ["Ce", "16b", 0.1383, 0.2067, 0.248], ["Ce", "16b", 0.1424, 0.3506, 0.0671], ["Sb", "16b", 0.1028, 0.2844, 0.6651], ["S", "8a", 0, 0, 0.0689], ["S", "16b", 0.0235, 0.1714, 0.3612], ["S", "16b", 0.0267, 0.3267, 0.5164], ["S", "16b", 0.0367, 0.3487, 0.1914], ["S", "16b", 0.038, 0.1475, 0.6945], ["S", "16b", 0.1569, 0.1666, 0.1011], ["S", "16b", 0.1589, 0.2464, 0.9411], ["S", "16b", 0.1606, 0.3267, 0.7778]]}}, "notes_on_the_results": {"notes": ["It was stopped before it finished."]}, "run_times": {"this_calculation": ["The learned potential PET-MAD, first guess at the structure, which DFT may not use (100 atoms): 19 s on 4 vCPUs (AMD EPYC).", "PBE+D3 single point, with its SCF unconverged, 86 runs (100 atoms, spin-polarised): from 22 min (4 k-points) to 3.6 h (16 k-points, light settings) on 16 vCPUs, summing to 137 h.", "PBE+D3 single point, 25 runs (100 atoms, spin-polarised): from 14 min to 2.9 h (both of those: 16 k-points, light settings) on 32 vCPUs, summing to 51 h.", "PBE+D3 single point, 3 runs (100 atoms, 16 k-points, light settings): from 2.5 min to 39 min (spin-polarised) on 16 vCPUs (AMD EPYC), summing to 64 min.", "PBE+D3 relaxation, with its SCF unconverged (100 atoms, 16 k-points, spin-polarised): 49 min on 16 vCPUs (Intel Xeon).", "PBE+D3 relaxation (100 atoms, 16 k-points, spin-polarised, 9 steps): 3.6 h on 32 vCPUs (AMD EPYC).", "PBE+D3 single point, out of memory (100 atoms, 75 k-points, spin-polarised): 2 s on 32 vCPUs (Intel Xeon).", "Together these used 3974 vCPU-hours."]}}